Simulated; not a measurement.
{"formula": "SrZrGe2O7", "space_group": "C2", "property": "phonon spectrum", "method": {"name": "harmonic phonons by finite displacements in r²SCAN", "program": "The DFT code for the forces and phonopy 4.13 for the dynamical matrices, with our own scripts for the force constants, their interpolation and the sums", "known_error": "In our tests of r²SCAN on insulators without moments, the highest optical frequency at Γ, without any longitudinal shift, was typically 1.3% from the measured one (91 crystals) and the entropy at 298 K 1.2% (62), with nine in ten within about 6 and 4%, but one soft polar mode was 30% too low. Those tests had phonopy's usual interpolation, and not this one, which hasn't been tested against measurement. It's least sure for the softest sound waves, which it can make too stiff or too soft, and so for the displacements, above all in layers, chains or molecules."}, "notes": ["The force constants are from frozen waves at 6 distinct wavevectors, on a superlattice that is at least 9 Å across.", "The LO–TO splitting is from Born charges and ε∞ found by perturbation theory with r²SCAN.", "The optical frequencies at Γ are without the shift of the longitudinal modes.", "On a superlattice under 10 Å across the displacements may be off by 5% or more, since it has few of the long waves on which they rest.", "The sums over the modes are given whether or not the crystal survives to each temperature, and leave out anharmonicity and thermal expansion.", "An instability between the calculated wavevectors could be missed, as could a weak one to a uniform strain.", "The Debye temperature is that of a Debye spectrum with the same mean frequency, and can lie far from the usual one, which rests on the sound waves.", "Wavevectors q are in the reciprocal axes of the conventional cell. After ≡ comes the shortest equivalent one.", "The remaining notes are on the crystal's structure and ground state.", "The gap in r²SCAN is typically 20 to 30% too narrow, by our tests."], "values": {"has_imaginary_modes": false, "highest_frequency_cm-1": 902, "optical_frequencies_at_gamma_cm-1": [60, 114, 130, 146, 154, 164, 199, 208, 224, 247, 271, 289, 302, 313, 321, 335, 345, 376, 398, 400, 457, 479, 518, 720, 732, 744, 761, 781, 857, 870], "highest_longitudinal_frequency_at_gamma_cm-1": 884, "frequencies_at_zone_boundary_cm-1": {"q = (1/2, 1/2, 0)": [50, 60, 104, 115, 118, 132, 148, 168, 178, 188, 221, 231, 247, 259, 286, 304, 317, 330, 344, 358, 360, 389, 425, 459, 501, 552, 724, 735, 758, 780, 838, 873, 877], "q = (1, 0, 0) ≡ (0, 1, 0)": [53, 85, 125, 129, 135, 139, 150, 168, 188, 198, 217, 232, 240, 262, 287, 302, 303, 329, 335, 356, 381, 392, 405, 462, 484, 553, 705, 745, 769, 782, 836, 868, 887], "q = (1, 0, 1/2) ≡ (0, 1, 1/2)": [60, 78, 96, 104, 109, 119, 149, 175, 176, 179, 194, 246, 251, 260, 263, 278, 279, 318, 349, 391, 395, 401, 429, 456, 476, 517, 715, 737, 755, 777, 834, 862, 873], "q = (1/2, 1/2, 1/2)": [69, 75, 93, 110, 117, 133, 150, 172, 186, 196, 219, 227, 242, 258, 262, 291, 314, 314, 353, 369, 394, 408, 430, 441, 494, 508, 717, 735, 758, 763, 840, 866, 884], "q = (0, 0, 1/2)": [71, 97, 117, 127, 133, 134, 148, 178, 179, 189, 229, 241, 248, 255, 259, 262, 310, 343, 360, 373, 384, 402, 404, 443, 496, 514, 728, 738, 762, 766, 838, 862, 902]}, "dispersion_cm-1": {"(ζ, 0, 0)": {"ζ = 0": [0, 0, 0, 66, 114, 130, 146, 155, 169, 199, 212, 224, 248, 289, 296, 302, 318, 335, 339, 366, 376, 398, 410, 457, 518, 548, 724, 732, 755, 781, 846, 870, 873], "ζ = 1/2*": [61, 78, 97, 114, 128, 134, 142, 161, 171, 184, 202, 235, 261, 266, 288, 309, 316, 336, 341, 358, 361, 393, 429, 441, 502, 556, 718, 741, 756, 782, 840, 869, 878], "ζ = 1": [53, 85, 125, 129, 135, 139, 150, 168, 188, 198, 217, 232, 240, 262, 287, 302, 303, 329, 335, 356, 381, 392, 405, 462, 484, 553, 705, 745, 769, 782, 836, 868, 887]}, "(0, ζ, 0)": {"ζ = 0": [0, 0, 0, 60, 114, 132, 146, 154, 164, 208, 210, 234, 247, 271, 296, 309, 313, 321, 345, 348, 383, 400, 408, 479, 514, 521, 720, 744, 761, 779, 849, 857, 875], "ζ = 1/2*": [45, 59, 86, 94, 126, 142, 155, 158, 170, 202, 215, 236, 241, 279, 280, 301, 306, 324, 346, 349, 383, 397, 406, 472, 496, 541, 713, 747, 763, 780, 843, 862, 881], "ζ = 1": [53, 85, 125, 129, 135, 139, 150, 168, 188, 198, 217, 232, 240, 262, 287, 302, 303, 329, 335, 356, 381, 392, 405, 462, 484, 553, 705, 745, 769, 782, 836, 868, 887]}, "(0, 0, ζ)": {"ζ = 0": [0, 0, 0, 67, 114, 130, 146, 155, 164, 199, 219, 224, 267, 289, 302, 312, 321, 335, 340, 356, 376, 398, 402, 457, 479, 518, 732, 736, 757, 781, 857, 870, 877], "ζ = 1/4*": [57, 66, 80, 102, 124, 136, 149, 157, 171, 199, 216, 224, 267, 269, 280, 299, 313, 336, 354, 362, 386, 396, 404, 449, 488, 516, 729, 739, 758, 773, 847, 862, 895], "ζ = 1/2": [71, 97, 117, 127, 133, 134, 148, 178, 179, 189, 229, 241, 248, 255, 259, 262, 310, 343, 360, 373, 384, 402, 404, 443, 496, 514, 728, 738, 762, 766, 838, 862, 902]}}, "density_of_states": {"bin_width_cm-1": 50, "percent_of_modes": [1, 8, 11, 10, 8, 10, 9, 8, 5, 5, 3, 0, 0, 0, 6, 6, 3, 6, 0]}, "mean_frequency_cm-1": 376, "mean_frequency_by_element_cm-1": {"Sr": 140, "Zr": 230, "Ge": 303, "O": 452}, "debye_temperature_of_the_mean_frequency_K": 722, "widest_gap_cm-1": 149, "branch_groups": [{"branches": 26, "range_cm-1": [0, 556], "kinetic_energy_percent": {"O": 57, "Ge": 20, "Sr": 12, "Zr": 11}}, {"branches": 4, "range_cm-1": [705, 785], "kinetic_energy_percent": {"O": 87, "Ge": 13}}, {"branches": 3, "range_cm-1": [833, 902], "kinetic_energy_percent": {"O": 93}}], "zero_point_energy_meV_per_atom": 69.9, "vibrational_free_energy_meV_per_atom": {"50 K": 70, "100 K": 68, "200 K": 58, "298 K": 41, "600 K": -46, "1000 K": -217}, "vibrational_entropy_J_per_K_mol_atoms": {"50 K": 1.5, "100 K": 5.3, "200 K": 13.3, "298 K": 20.0, "600 K": 34.7, "1000 K": 46.8}, "isochoric_heat_capacity_J_per_K_mol_atoms": {"50 K": 3.2, "100 K": 8.3, "200 K": 15.0, "298 K": 18.6, "600 K": 22.8, "1000 K": 24.1}, "isochoric_specific_heat_at_298_K_J_per_g_K": 0.47, "mean_on_site_force_constant_N_per_m": {"Sr": 140, "Zr": 363, "Ge": 578, "O": 252}, "rms_displacement_along_one_axis_at_298_K_Å": {"Sr": 0.101, "Zr": 0.065, "Ge": 0.067, "O": 0.095}, "rms_displacement_along_one_axis_at_0_K_Å": {"Sr": 0.043, "Zr": 0.033, "Ge": 0.035, "O": 0.059}, "rms_displacement_by_axis_at_298_K_Å": {"Sr": {"a": 0.097, "b": 0.076, "c": 0.132}, "Zr": {"a": 0.063, "b": 0.065, "c": 0.066}, "Ge": {"a": 0.066, "b": 0.07, "c": 0.066}, "O": {"a": 0.095, "b": 0.091, "c": 0.099}}}, "structure": {"cell": {"a": 7.211, "b": 8.888, "c": 4.859, "beta": 100.09}, "sites": [["Sr", "2a", 0, 0, 0], ["Zr", "2a", 0, 0.5952, 0], ["Ge", "4c", 0.2166, 0.2725, 0.4275], ["O", "2b", 0, 0.1961, 0.5], ["O", "4c", 0.1225, 0.7788, 0.2642], ["O", "4c", 0.1776, 0.4395, 0.2353], ["O", "4c", 0.2182, 0.6301, 0.7848]], "relaxed_in": "r²SCAN", "starting_structure": "a calculated one from the Open Quantum Materials Database"}, "ground_state": {"method": "r²SCAN", "program": "dft", "energy_above_hull_meV_per_atom": 12, "magnetic_order": "none"}, "notes_on_the_results": {"notes": ["For the interpolation, each force constant, apart from the dipoles' part, which is summed by Ewald's method, is shared among its pair's periodic images, with weights that fall as the seventh power of their distance, and the shares are then adjusted to meet Born and Huang's conditions of rotational invariance and zero stress. That leaves the modes at the superlattice's own wavevectors as they were calculated.", "The zone's boundary is listed only where a wave doubles the cell. The softest mode there has 45% of its kinetic energy on Sr, 22% on Ge, 17% on O and 16% on Zr. Sr moves furthest.", "The dispersion's lines are in the reciprocal axes of the conventional cell, and run from Γ up to the wave that doubles the primitive cell. A point with * is interpolated, which is least sure for the lowest branches, and can make a real mode imaginary, or an imaginary one real. At ζ = 0 the longitudinal modes have their shift for that direction. On a superlattice under 10 Å across, a low mode with * can be off by half or more, as one was in our test of HfVGe."]}, "run_times": {"this_property": ["r²SCAN single point, 155 runs: from 11 s (11 atoms, 64 k-points) to 30 s (22 atoms, 32 k-points) on 4 vCPUs (AMD EPYC), summing to 52 min.", "r²SCAN DFPT permittivity and Born charges with their ground state (11 atoms, 64 k-points, further k-points of its own for the field's response): 13 s on 16 vCPUs (AMD EPYC).", "phonopy, phonon spectrum and thermal properties from given force constants (11 atoms): 9 s on 4 vCPUs (Intel Xeon).", "phonopy, phonon spectrum and thermal properties from given force constants (11 atoms): 15 s on 1 vCPU (Intel Xeon).", "phonopy, phonon density of states from given force constants (11 atoms): 5 s on 1 vCPU (Intel Xeon).", "phonopy, phonon dispersion from given force constants (11 atoms): 1 s on 1 vCPU (Intel Xeon).", "Together these used 3.6 vCPU-hours."]}}